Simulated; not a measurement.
{"formula": "Y4MgAuZn2", "space_group": "R-3m", "property": "Bader charges", "method": {"name": "r²SCAN, with Bader's analysis of the density", "program": "our DFT code", "known_error": "In our tests on over 100 crystals, our DFT code's and VASP's mean charges of an element differed by 0.01 e in the median, and by about 0.3 e at most, in perchlorates, where our DFT code's match a calculation with all the electrons."}, "notes": ["Sites are numbered by element in the order of the structure's list, and are given only where an element's atoms differ by 0.05 e or more.", "A Bader charge is not an oxidation state: in a salt it's usually smaller, and in an alloy it also counts how the atoms share the space.", "Our own script averages the atoms' charges, and gives any maximum of the density on a bond between two like atoms of a non-metal or metalloid to those atoms.", "Electrons between the atoms, as in an electride, count as an atom's unless the density has a maximum there.", "The values leave out spin–orbit coupling."], "structure": {"cell": {"a": 5.124, "c": 25.124}, "sites": [["Y", "6c", 0, 0, 0.1297], ["Y", "6c", 0, 0, 0.3816], ["Mg", "3a", 0, 0, 0], ["Au", "3b", 0, 0, 0.5], ["Zn", "6c", 0, 0, 0.2605]], "relaxed_in": "r²SCAN", "starting_structure": "a calculated one from the Alexandria database"}, "values": {"mean_charges_e": {"Y": 1.46, "Mg": 0.49, "Au": -2.28, "Zn": -2.02}, "charges_of_unlike_sites_e": {"Y1": 1.53, "Y2": 1.39}, "mean_basin_volumes_Å3": {"Y": 18.2, "Mg": 15.6, "Au": 35.0, "Zn": 33.5}}, "ground_state": {"method": "r²SCAN", "program": "our DFT code", "energy_above_hull_meV_per_atom": 26, "magnetic_order": "none"}, "run_times": {"this_property": ["Our DFT code, r²SCAN single point with Bader charges (8 atoms, 500 k-points): 19 s on 4 vCPUs (AMD EPYC)."]}}